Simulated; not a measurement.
{"formula": "SrCuRuO5", "space_group": "C2/c", "property": "relaxed structure and formation energy", "method": {"name": "r²SCAN", "program": "dft", "known_error": "On oxides and halides in our tests, it missed measured formation enthalpies by 0.07 eV per atom and volumes by 1% on average. Its competing phases and elements may have used any of our builds. Put on one zero, their energies agreed within 0.13 meV per atom in nine of ten, but about one magnetic run in fifty ended in another state."}, "notes": ["A learned potential took the relaxation's first steps, and DFT finished it. No distortion of lower symmetry was looked for, except any that an order of spins or orbitals brings, so the crystal may be unstable against one.", "The hull is built from a list of measured and predicted phases of these elements, in the same method. Most of those were relaxed by a learned potential and then loosely by DFT, which in a few left the potential's cell as it was.", "In our tests the cohesive energies of 22 transition metals missed by 0.4 eV per atom on average, and a compound carries its elements' errors in proportion.", "The states at the Fermi level are averaged over about 0.1 eV.", "A label such as O1 counts that element's sites, in the structure's order.", "The formation energy is relative to fcc Sr (ferromagnetic in r²SCAN, unlike the real metal; the moments lower that metal by about 8 meV per Sr atom), fcc Cu, hcp Ru and O₂ molecules.", "Our list of phases has no other structure of this formula, so none was compared.", "r²SCAN binds monovalent Cu in oxides too weakly against divalent Cu and the metal, by about 0.1 eV for each Cu atom in our test against measurement. So it makes Cu₂O unstable against CuO and Cu, though the real one is stable.", "Without a U, r²SCAN can turn an insulating oxide or halide with moments into a metal.", "The calculation leaves out spin–orbit coupling, which is strong on Ru, and can change or remove the moments, and with them the order and any gap.", "r²SCAN can give a metal moments that are too large, or that the real one lacks, and can choose the wrong order."], "values": {"formation_energy_eV_per_atom": -1.478, "energy_above_hull_meV_per_atom": 100, "cohesive_energy_eV_per_atom": 4.75, "band_gap_eV": 0.0, "states_at_fermi_level_per_eV_per_atom": 0.4, "unenhanced_sommerfeld_coefficient_mJ_per_K2_per_mol_of_atoms": 0.94, "density_g_per_cm3": 5.47, "volume_Å3_per_atom": 12.6, "magnetic_order": "ferrimagnetic", "kind_of_order_is_decided_in_this_method": true, "net_moment_μB_per_formula_unit": 1.0, "dimensions_of_bonding": 3, "is_polar": false, "nearest_neighbours_Å": {"Cu–O": 1.85, "Ru–O": 1.9, "Sr–O": 2.5}, "neighbours": {"Sr": "9 O (7 at 2.50 to 2.69 and 2 at 3.10 Å)", "Cu": "4 O (2 at 1.85 and 2 at 1.93 Å) [CuO₄ tetrahedron, angles 100 to 127°]", "Ru": "6 O (2 at 1.90, 2 at 1.91 and 2 at 1.92 Å) [RuO₆ octahedron, angles 86 to 94°]", "O1": "2 Ru at 1.91 Å (142° apart) and 1 Sr at 2.50 Å", "O2": "1 Cu at 1.85 Å, 1 Ru at 1.92 Å (Cu–O–Ru 135°) and 2 Sr at 2.51 and 2.69 Å", "O3": "1 Ru at 1.90 Å, 1 Cu at 1.93 Å (Ru–O–Cu 133°) and 2 Sr at 2.51 and 3.10 Å"}, "shortest_distances_of_other_pairs_Å": {"Sr–Cu": 3.27, "Sr–Ru": 3.44, "Cu–Ru": 3.48, "Ru–Ru": 3.61}, "lowest_mixture_of_other_formulas": [{"formula": "SrRu2O6", "space_group": "P-31m", "share_of_atoms": 0.562, "formation_energy_eV_per_atom": -1.666, "structure_is_from": "the Materials Project"}, {"formula": "SrCu2O4", "space_group": "I4_1/a", "share_of_atoms": 0.438, "formation_energy_eV_per_atom": -1.467, "structure_is_by_analogy": true}], "energy_above_that_mixture_meV_per_atom": 100}, "structure": {"cell": {"a": 6.31, "b": 9.368, "c": 7.227, "beta": 109.31}, "sites": [["Sr", "4e", 0, 0.334, 0.25], ["Cu", "4e", 0, 0.6828, 0.25], ["Ru", "4a", 0, 0, 0], ["O", "4e", 0, 0.0666, 0.25], ["O", "8f", 0.0834, 0.1913, 0.5894], ["O", "8f", 0.1918, 0.4493, 0.9357]], "relaxed_in": "r²SCAN", "before_relaxation": {"source": "a calculated one from the Alexandria database", "space_group": "C2/c", "cell": {"a": 6.579, "b": 9.403, "c": 7.315, "beta": 111.08}, "sites": [["Sr", "4e", 0, 0.3366, 0.25], ["Cu", "4e", 0, 0.6865, 0.25], ["Ru", "4a", 0, 0, 0], ["O", "4e", 0, 0.0667, 0.25], ["O", "8f", 0.0948, 0.1886, 0.5956], ["O", "8f", 0.1997, 0.4439, 0.9314]]}}, "notes_on_the_results": {"notes": ["Through its 9 O, Sr shares edges with 4 Sr, 3 Cu and 4 Ru, and corners with 2 Cu and 2 Ru. Through its 4 O, Cu shares edges with 3 Sr, and corners with 2 Sr and 4 Ru. Through its 6 O, Ru shares edges with 4 Sr, and corners with 2 Sr, 4 Cu and 2 Ru (Ru–O–Ru 142°)."]}, "run_times": {"relaxation_and_ground_state": ["The learned potential PET-MAD, first guess at the structure, which DFT may not use (16 atoms): 25 s on 4 vCPUs (AMD EPYC).", "r²SCAN single point, 2 runs (16 atoms): 14 s (48 k-points, spin-polarised) and 15 s (180 k-points, light settings) on 4 vCPUs (AMD EPYC).", "r²SCAN single point, 13 runs (spin-polarised): from 9 s (16 atoms, 180 k-points, light settings) to 49 s (32 atoms, 90 k-points, light settings) on 16 vCPUs (AMD EPYC), summing to 5.1 min.", "r²SCAN relaxation, 3 runs (16 atoms, 192 k-points, spin-polarised): from 27 s (6 steps) to 86 s (9 steps) on 16 vCPUs (AMD EPYC), summing to 2.5 min.", "r²SCAN single point with band energies, 2 runs (16 atoms, 512 k-points, spin-polarised): 31 s (bands at 5 k-points) and 50 s (bands at 364 k-points) on 16 vCPUs (AMD EPYC).", "Together these used 2.4 vCPU-hours."]}}